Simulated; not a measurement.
{"formula": "Dy3BeCrS7", "space_group": "P6_3", "property": "effective masses", "method": {"name": "r²SCAN without spin–orbit coupling or phonons, as the bare bands' conductivity masses, averaged over each edge's carriers at 300 K", "program": "Our DFT code and BoltzTraP2 26.3.1", "known_error": "We have no test on magnets or on bands as narrow as its electrons', whose masses depend strongly on the functional, and whose real carriers often hop as small polarons."}, "notes": ["A carrier's mass is the harmonic mean over directions.", "The distance to the next band is the least at one k-point, among the states within 0.1 eV of the edge.", "Real 4f levels, which are left out, can lie within the gap, and then take the place of a band edge.", "The moments are held in their order, which a real crystal may have lost at 300 K. Another order, even of nearly the same energy, can halve or double a heavy mass.", "Coordinates of k are in the reciprocal axes of the conventional cell.", "The remaining notes are on the crystal's structure and ground state.", "Dy is calculated as trivalent, with its 4f electrons held in the core, so their moment and levels are left out. Its PAW file is pslibrary's, regenerated with an added f projector that was set by agreement with VASP.", "r²SCAN can choose the wrong magnetic order, or give one to a crystal that really has none."], "caution": "The crystal's structure or ground state is in some doubt; see the notes after the results.", "structure": {"cell": {"a": 9.552, "c": 6.016}, "sites": [["Dy", "6c", 0.1552, 0.3949, 0], ["Be", "2b", "1/3", "2/3", 0.4127], ["Cr", "2a", 0, 0, 0.3301], ["S", "2b", "1/3", "2/3", 0.7629], ["S", "6c", 0.096, 0.2275, 0.5863], ["S", "6c", 0.1005, 0.5785, 0.2788]], "relaxed_in": "r²SCAN", "starting_structure": "a calculated one from the Materials Project"}, "values": {"electron_mass_mₑ": 3.1, "electron_masses_by_direction_mₑ": {"in the ab plane": 9.2, "along c": 1.4}, "electron_density_of_states_mass_mₑ": 4.9, "effective_density_of_conduction_states_at_300_K_per_cm3": 2.7e+20, "conduction_bottom_at": "near k = (0, 0, 0.05)", "distance_to_the_next_conduction_band_of_its_spin_eV": 0.0, "hole_mass_mₑ": 0.98, "hole_masses_by_direction_mₑ": {"in the ab plane": 1.2, "along c": 0.73}, "hole_density_of_states_mass_mₑ": 1.5, "effective_density_of_valence_states_at_300_K_per_cm3": 4.5e+19, "valence_top_at": "Γ", "distance_to_the_next_valence_band_of_its_spin_eV": 0.0}, "ground_state": {"method": "r²SCAN", "program": "our DFT code", "energy_above_hull_meV_per_atom": 43, "magnetic_order_without_4f_moments": "antiferromagnetic"}, "notes_on_the_results": {"notes": ["The remaining notes are on the crystal's structure and ground state.", "Without a U, the gap in r²SCAN of a compound with moments on an open d shell can be several times too narrow."]}, "run_times": {"this_property": ["Our DFT code, r²SCAN single point with band energies, 7 runs (24 atoms, 96 k-points, spin-polarised): from 25 s (bands at 1 k-point) to 3.0 min (bands at 320 k-points) on 16 vCPUs (AMD EPYC), summing to 12 min.", "BoltzTraP2, band interpolation and Boltzmann transport (24 atoms, 12 bands, 449 irreducible k-points): 27 s on 4 vCPUs (AMD EPYC).", "Together these used 3.1 vCPU-hours."]}}